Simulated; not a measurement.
{"compound": "Zn(tmeda)(C3H9SSi)2", "formula": "C12H34N2S2Si2Zn", "g_per_mol": 392.1, "ligands_with_charges_guessed_from_their_bond_lengths": {"tmeda": "CN(C)CCN(C)C, bound by 2 N", "C3H9SSi": "C[Si](C)(C)[S-], bound by 1 S"}, "crystal": "The start is a measured structure (at 200 K, DeGroot and Corrigan, 2005, doi:10.1021/om050088v; COD 4075811). Some of its sites were disordered, and only one of each was kept. As it's used here, it's in C2/c and is made of molecules, with 6 C12H34N2S2Si2Zn in a primitive cell.", "method": "Plane-wave PAW DFT in VASP 6.6.1, at 520 eV, without spin–orbit coupling. rev-vdW-DF2 relaxed the crystal, with its cell and in its starting symmetry unless a mode at Γ proved clearly unstable, and the free molecule. r²SCAN-D4, r²SCAN+rVV10 and, in all but the dearest crystals, PBE0-D4 are single points on those structures. The compound is taken to stay this crystal and to evaporate whole: melting, other crystal forms, the loss of a ligand and decomposition weren't calculated, so a value doesn't show that it can be sublimed. Each molecule is in a cube that keeps it over 9 Å from its images, with a dipole correction. The crystal's k-mesh is 2×1×1 for its energies, in a primitive cell of 14.2×14.3×18.3 Å, and repeats over at least 10.5 Å for its relaxation. PBE0's exact exchange is cut off at 7 Å in both phases. No larger or smaller molecule was tried in the vapour. Its vibrations weren't calculated, so it has no vapour pressure, and the crystal's stability is untested.", "known_errors": ["In a check against measurements, rev-vdW-DF2 met our marks for enthalpies and temperatures, but missed our mark for changes between like compounds. They're mostly halides, carbonyls, cyclopentadienyls and β-diketonates, with no amide or alkoxide. Some vibrations, single points and gases' shapes were redone after its first scores.", "On 69 measured crystals the enthalpy's mean error was 13% in rev-vdW-DF2, 13% in r²SCAN-D4, 19% in r²SCAN+rVV10 and 11% in PBE0-D4, with biases of +8%, +3%, +17% and +3%. Part of that is the measurements', as two of one compound differ by 13% on average, in the 39 that have several. In rev-vdW-DF2 the change between 92 like pairs was off by 14 kJ/mol (81% of its mean size), with the right sign in 40 of the 53 changes of 10 kJ/mol or more.", "On 29, the kelvins at which a measured pressure is reached were off by 8%, 12%, 8% and 12%, in that order of methods, and the pressures by a mean 1.0, 1.6, 1.0 and 1.7 powers of ten. For the 16 metal-organics, hypothetical packings included, log10 of the calculated pressure over the measured one averaged +1.2, +1.9, +0.1 and +2.4, and 9 M(acac)3's entropies of sublimation were 12 to 20% too high, which r²SCAN+rVV10's high enthalpies offset.", "Hypothetical packings were off by 24% in 25 enthalpies and 15% in 6 temperatures, in rev-vdW-DF2. The worst temperature, ZrBr4's, was off by -44%.", "A second DFT program, our DFT code, repeated 44 early crystals' static energies on the same structures. It differed by a mean 1.5% in r²SCAN+rVV10, but was always lower in rev-vdW-DF2: by 4 to 7% for compounds with carbon, and by up to 18% for halides.", "In small crystals, 680 eV (six tested) or finer grids (five) moved the static energies by 0.6% at most. Another 3 Å on the least vacuum and the mesh's least repeat (eleven) moved them by up to 0.3%, or 2% in SbI3. A larger cell for the vibrations moved six crystals' entropies by up to 1.6%, and their lowest optical modes by up to 7%, but in 39 whose first cell had forces of over 0.04 eV/Å it moved the entropy by up to 6%, and in 17 of those a low mode by 10 to 58%. ", "For a random 30 early molecules of over 35 atoms, a longer search of the gas's shapes, from another seed, gained at most 0.6 kJ/mol (0.3% of the static energy). "], "spin": {"net_unpaired_electrons": "0", "about": "No other spin of the crystal's own molecule was calculated."}, "sublimation": [{"change": "Zn(tmeda)(C3H9SSi)2, crystal → Zn(tmeda)(C3H9SSi)2, gas", "static_energy_kJ_per_mol": {"rev-vdW-DF2": 138.8, "r²SCAN-D4": 125.6, "r²SCAN+rVV10": 140.5, "PBE0-D4": 124.3, "range": "16.2 kJ/mol, 12% of their mean size"}, "enthalpy_at_298_K_kJ_per_mol_guessed_as_2RT_less": {"rev-vdW-DF2": 133.8, "r²SCAN-D4": 120.7, "r²SCAN+rVV10": 135.5, "PBE0-D4": 119.3, "range": "16.2 kJ/mol, 13% of their mean size"}}], "parts_of_the_first_static_energy_kJ_per_mol": {"parting_the_rigid_molecules_in_rev-vdW-DF2": 148.9, "their_relaxing_in_the_gas_in_rev-vdW-DF2": -10.1, "the_D4_term_of_r²SCAN-D4": 76.4, "the_D4_term_of_PBE0-D4": 122.6}, "in_rev-vdW-DF2": {"mean_bonds_Å": {"measured": {"Zn–S": 2.26, "Zn–N": 2.154}, "relaxed_crystal": {"Zn–S": 2.27, "Zn–N": 2.183}, "gas": {"Zn–S": 2.245, "Zn–N": 2.246}}, "crystal": {"density_g_per_cm3": 1.258, "short_contacts_between_molecules_Å": {"S···H": 2.84, "H···H": 2.2, "S···C": 3.47}, "space_group": "C2/c", "hall_symbol": "-C 2yc", "cell_Å_and_degrees": [24.833, 14.178, 18.33, 90.0, 105.74, 90.0], "fractional_sites": "Zn 0.5000 0.4583 0.2500; Zn 0.7618 0.3683 0.1611; S 0.9645 0.8962 0.3404; S 0.8297 0.3104 0.1114; S 0.7688 0.4510 0.2698; Si 0.5229 0.2935 0.4001; Si 0.8905 0.4214 0.1399; Si 0.8124 0.3585 0.3584; N 0.5583 0.5722 0.2970; N 0.7020 0.4523 0.0766; N 0.6946 0.2646 0.1422; C 0.5635 0.5837 0.3786; C 0.6146 0.5578 0.2856; C 0.5314 0.6570 0.2548; C 0.5948 0.3066 0.3854; C 0.5273 0.3084 0.5039; C 0.9964 0.6705 0.3712; C 0.7099 0.4405 0.0002; C 0.7034 0.5535 0.0953; C 0.7121 0.1721 0.1194; C 0.6756 0.2529 0.2115; C 0.6484 0.4115 0.0827; C 0.6489 0.3044 0.0795; C 0.9434 0.3966 0.0853; C 0.8579 0.5418 0.1175; C 0.9258 0.4281 0.2446; C 0.8724 0.4236 0.4247; C 0.7644 0.3183 0.4166; C 0.8409 0.2515 0.3205; H 0.5907 0.6449 0.4013; H 0.5816 0.5191 0.4085; H 0.5222 0.5929 0.3885; H 0.6422 0.6182 0.3083; H 0.6106 0.5500 0.2247; H 0.6331 0.4926 0.3143; H 0.5505 0.7217 0.2847; H 0.5404 0.6567 0.1991; H 0.6232 0.2512 0.4164; H 0.6137 0.3753 0.4061; H 0.5932 0.3010 0.3247; H 0.5540 0.2540 0.5389; H 0.5436 0.3787 0.5246; H 0.9852 0.8015 0.5126; H 0.9939 0.6570 0.3111; H 0.9542 0.6599 0.3787; H 0.5242 0.1170 0.4060; H 0.7525 0.4626 0.0012; H 0.6793 0.4839 0.9584; H 0.7049 0.3663 0.9824; H 0.6679 0.5909 0.0562; H 0.7426 0.5850 0.0901; H 0.7008 0.5622 0.1538; H 0.6772 0.1210 0.1097; H 0.7470 0.1439 0.1647; H 0.7249 0.1804 0.0670; H 0.6402 0.2027 0.2011; H 0.6624 0.3210 0.2295; H 0.7103 0.2250 0.2572; H 0.6126 0.4396 0.0379; H 0.6423 0.4347 0.1373; H 0.6079 0.2774 0.0831; H 0.6552 0.2794 0.0255; H 0.9768 0.4503 0.0969; H 0.9236 0.3955 0.0237; H 0.9634 0.3274 0.1013; H 0.8910 0.5959 0.1285; H 0.8316 0.5559 0.1562; H 0.8323 0.5500 0.0586; H 0.9554 0.4879 0.2561; H 0.9489 0.3643 0.2691; H 0.8935 0.4424 0.2741; H 0.8924 0.3794 0.4742; H 0.8576 0.4883 0.4464; H 0.9048 0.4440 0.3968; H 0.7876 0.2758 0.4656; H 0.7292 0.2756 0.3833; H 0.7463 0.3795 0.4388; H 0.8662 0.2083 0.3675; H 0.8674 0.2721 0.2838; H 0.8072 0.2066 0.2863"}, "gas": {"Zn(tmeda)(C3H9SSi)2": {"search": "The learned potential OrbMol-v2 relaxed 40 shaken starts, with any groups turned, and no other isomer tried. DFT relaxed the shape that it has in the crystal's start, and the potential's lowest. The first ended lower, by 0.4 kJ/mol.", "ligand_atoms_at_bonding_distance": "Zn has 2 N and 2 S", "dipole_D": 6.02, "structure_Å": "Zn 0.434 0.208 0.302; S -1.266 -0.284 1.683; S 0.998 0.155 -1.870; Si -2.059 -2.114 0.912; Si -0.783 0.755 -2.891; N 2.319 -0.539 1.267; N 1.117 2.183 1.125; C 2.017 -1.273 2.509; C 3.088 -1.408 0.357; C 1.666 3.034 0.055; C 0.021 2.895 1.807; C 3.070 0.704 1.548; C 2.164 1.800 2.096; C -0.800 -3.078 -0.110; C -2.576 -3.172 2.383; C -3.591 -1.766 -0.128; C -1.942 1.766 -1.799; C -0.265 1.813 -4.361; C -1.691 -0.760 -3.549; H 2.953 -1.563 3.027; H 1.442 -2.175 2.262; H 1.391 -0.668 3.176; H 4.049 -1.712 0.818; H 3.279 -0.879 -0.586; H 2.498 -2.307 0.131; H 2.081 3.971 0.478; H 2.441 2.500 -0.508; H 0.865 3.279 -0.656; H 0.386 3.833 2.270; H -0.418 2.247 2.577; H -0.763 3.137 1.076; H 3.893 0.508 2.266; H 3.532 1.032 0.605; H 2.776 2.681 2.377; H 1.658 1.450 3.009; H -1.267 -3.982 -0.537; H 0.044 -3.407 0.518; H -0.393 -2.477 -0.940; H -3.051 -4.110 2.047; H -1.707 -3.433 3.008; H -3.296 -2.634 3.019; H -3.368 -1.100 -0.975; H -4.361 -1.274 0.488; H -4.020 -2.700 -0.530; H -2.872 2.002 -2.344; H -1.474 2.723 -1.513; H -2.213 1.231 -0.874; H 0.431 1.264 -5.013; H -1.141 2.105 -4.965; H 0.243 2.732 -4.028; H -1.969 -1.452 -2.741; H -1.044 -1.311 -4.251; H -2.611 -0.471 -4.086"}}}, "run_times": ["r²SCAN single point on a molecule, to choose its spin, in VASP (53 atoms): 81 s on 16 vCPUs (AMD EPYC).", "rev-vdW-DF2 relaxation of a crystal and its cell in VASP (318 atoms): 4,126 s on 32 vCPUs (AMD EPYC).", "single points on a crystal, up to r²SCAN+rVV10, in VASP (318 atoms): 1,426 s on 32 vCPUs (AMD EPYC).", "single points on a crystal, up to PBE0, in VASP (318 atoms): 11,347 s on 32 vCPUs (AMD EPYC).", "rev-vdW-DF2 single point on a molecule in its crystal's shape, in VASP, 2 runs (53 atoms): 180 to 205 s each on 16 vCPUs (AMD EPYC).", "a search of a molecule's shapes, with the learned potential OrbMol-v2 (53 atoms): 212 s on 8 vCPUs (AMD EPYC).", "rev-vdW-DF2 relaxation of a molecule in VASP, 2 runs (53 atoms): 465 to 1,529 s each on 16 vCPUs (AMD EPYC).", "single points on a molecule, up to r²SCAN+rVV10, in VASP (53 atoms): 681 s on 16 vCPUs (AMD EPYC).", "single points on a molecule, up to PBE0, in VASP (53 atoms): 335 s on 16 vCPUs (AMD EPYC)."]}